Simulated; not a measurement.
{"material": "amorphous Al₀.₉Si₀.₁O₀.₉₄N₀.₄ on 4H-SiC", "family": "amorphous insulators on GaN and silicon carbide", "design": {"channel": "4H-SiC", "host": "Al", "guest": "Si", "share": 0.1, "nitrogen": 0.3}, "what": "one periodic stack of amorphous Al₀.₉Si₀.₁O₀.₉₄N₀.₄ and 4H-SiC(0001), with two interfaces", "formula": "Al46C120H24N24O55Si125", "method": "Quenched from the melt with the learned potential PET-MAD, and partly relaxed in r²SCAN with the channel's inner planes held. The barriers use this stack's line-up, HSE06 edges for the channel, and dielectric-dependent PBE0 edges for the vibrating glass. The channel is two mirrored halves, whose backs are capped with hydrogen and face each other across a gap.", "check_against_measurements": {"summary": "Barriers for holes were compared with 18 photoemission values from three groups, mostly of simple oxides on GaN. A change of insulator within one group's values was 0.63 eV off, against 1.03 eV for predicting no change, but among the metal oxides alone it was hardly better than predicting no change. Barriers for electrons failed the same check (1.6 eV off, no better than no change), and oxynitrides, the interface's own dipole and the other properties are unchecked.", "properties": {"barrier for holes": {"bar": "missed, with an error in a change of 0.63 eV, where 0.5 was allowed and predicting no change gives 1.03", "least_change_taken_as_resolved": "0.65 eV"}}, "failed": {"barrier for electrons": "an error in a change of 1.63 eV, against a bar of 0.50 and 1.60 for predicting no change"}}, "known_limit": "Against 12 measured cases on GaN and SiC, ten of this method's conduction edges were within about 0.8 eV, as often high as low. MgO's was about 3 eV too low, and that of an oxide of Al and Ti 1.5 eV too high. So a change in the barrier for electrons between insulators was no better than predicting none.", "caveats": ["By our own rule, a cell is partly crystallised if its cations' strongest Bragg peak is over half a perfect crystal's. Glassy ones have 0.15 to 0.4 of it, and some lie between.", "The hybrid's gaps of these glasses can miss those of real films by about 2 eV either way. Silica's is 9.9 eV against a measured 8.9 (Afanas'ev and Stesmans, 2000), and MgO's barriers on GaN are 2.3 eV for holes and 0.1 for electrons, against a measured 1.2 and 2.8 (Supardan and colleagues, 2019)."], "against_photoemission": "This very pair wasn't compared. In the check's Al₂O₃ on 4H-SiC, the insulator's conduction edge over the channel's valence edge is 0.82 eV below one group's measured value, and the barrier for holes is 0.71 eV above one group's measured value. Nitrogen moves the valence edge, and this design may miss by another amount.", "quench_ps": 13.8, "partly_crystallised": false, "strongest_bragg_peak_of_the_cations": 0.173, "barriers_ev": {"electrons": 0.88, "holes": 1.593}, "r2scan_gap_at_one_k_point_ev": 1.27, "largest_force_left_ev_angstrom": 0.116, "structure_from_learned_potential": {"lattice_angstrom": [[9.228, 5.328, 0.0], [-9.228, 5.328, 0.0], [0.0, 0.0, 44.828]], "sites_fractional": [["Si", 0.0017, 0.5015, 0.6113], ["Si", 0.1658, 0.8359, 0.603], ["Si", 0.0103, 0.007, 0.6118], ["Si", 0.1721, 0.3382, 0.6125], ["Si", 0.3307, 0.6723, 0.6147], ["Si", 0.3404, 0.1782, 0.6124], ["Si", 0.5016, 0.5054, 0.6113], ["Si", 0.671, 0.8404, 0.6098], ["Si", 0.5039, 0.0046, 0.6118], ["Si", 0.6745, 0.3416, 0.6136], ["Si", 0.8304, 0.6687, 0.6124], ["Si", 0.8416, 0.1752, 0.6105], ["C", 0.1673, 0.6694, 0.5971], ["C", 0.3353, 0.0054, 0.5989], ["C", 0.1737, 0.1722, 0.5973], ["C", 0.3347, 0.5079, 0.5981], ["C", 0.4995, 0.8361, 0.5984], ["C", 0.5058, 0.3386, 0.5974], ["C", 0.6674, 0.6722, 0.5969], ["C", 0.8407, 0.0064, 0.5974], ["C", 0.6705, 0.171, 0.5977], ["C", 0.8374, 0.5051, 0.5977], ["C", 0.9995, 0.8361, 0.5969], ["C", 0.0055, 0.3383, 0.5971], ["Si", 0.1666, 0.6659, 0.5544], ["Si", 0.3346, 0.0021, 0.5547], ["Si", 0.1683, 0.1684, 0.5554], ["Si", 0.3336, 0.5018, 0.556], ["Si", 0.4997, 0.833, 0.5557], ["Si", 0.5009, 0.3344, 0.5556], ["Si", 0.6662, 0.667, 0.5551], ["Si", 0.8349, 0.0015, 0.5552], ["Si", 0.6676, 0.1677, 0.5556], ["Si", 0.8331, 0.5001, 0.5557], ["Si", 0.9988, 0.8333, 0.5544], ["Si", 0.0007, 0.3338, 0.5552], ["C", 0.1667, 0.5, 0.5412], ["C", 0.3333, 0.8333, 0.5412], ["C", 0.1667, 1.0, 0.5412], ["C", 0.3333, 0.3333, 0.5412], ["C", 0.5, 0.6667, 0.5412], ["C", 0.5, 0.1667, 0.5412], ["C", 0.6667, 0.5, 0.5412], ["C", 0.8333, 0.8333, 0.5412], ["C", 0.6667, 1.0, 0.5412], ["C", 0.8333, 0.3333, 0.5412], ["C", 0.0, 0.6667, 0.5412], ["C", 0.0, 0.1667, 0.5412], ["Si", 0.1667, 0.5, 0.499], ["Si", 0.3333, 0.8333, 0.499], ["Si", 0.1667, 1.0, 0.499], ["Si", 0.3333, 0.3333, 0.499], ["Si", 0.5, 0.6667, 0.499], ["Si", 0.5, 0.1667, 0.499], ["Si", 0.6667, 0.5, 0.499], ["Si", 0.8333, 0.8333, 0.499], ["Si", 0.6667, 1.0, 0.499], ["Si", 0.8333, 0.3333, 0.499], ["Si", 0.0, 0.6667, 0.499], ["Si", 0.0, 0.1667, 0.499], ["C", 0.1667, 0.6667, 0.4849], ["C", 0.3333, 0.0, 0.4849], ["C", 0.1667, 0.1667, 0.4849], ["C", 0.3333, 0.5, 0.4849], ["C", 0.5, 0.8333, 0.4849], ["C", 0.5, 0.3333, 0.4849], ["C", 0.6667, 0.6667, 0.4849], ["C", 0.8333, 0.0, 0.4849], ["C", 0.6667, 0.1667, 0.4849], ["C", 0.8333, 0.5, 0.4849], ["C", 0.0, 0.8333, 0.4849], ["C", 0.0, 0.3333, 0.4849], ["Si", 0.1667, 0.6667, 0.4428], ["Si", 0.3333, 0.0, 0.4428], ["Si", 0.1667, 0.1667, 0.4428], ["Si", 0.3333, 0.5, 0.4428], ["Si", 0.5, 0.8333, 0.4428], ["Si", 0.5, 0.3333, 0.4428], ["Si", 0.6667, 0.6667, 0.4428], ["Si", 0.8333, 0.0, 0.4428], ["Si", 0.6667, 0.1667, 0.4428], ["Si", 0.8333, 0.5, 0.4428], ["Si", 0.0, 0.8333, 0.4428], ["Si", 0.0, 0.3333, 0.4428], ["C", 1.0, 0.5, 0.4289], ["C", 0.1667, 0.8333, 0.4289], ["C", 0.0, 0.0, 0.4289], ["C", 0.1667, 0.3333, 0.4289], ["C", 0.3333, 0.6667, 0.4289], ["C", 0.3333, 0.1667, 0.4289], ["C", 0.5, 0.5, 0.4289], ["C", 0.6667, 0.8333, 0.4289], ["C", 0.5, 1.0, 0.4289], ["C", 0.6667, 0.3333, 0.4289], ["C", 0.8333, 0.6667, 0.4289], ["C", 0.8333, 0.1667, 0.4289], ["Si", 1.0, 0.5, 0.3867], ["Si", 0.1667, 0.8333, 0.3867], ["Si", 0.0, 0.0, 0.3867], ["Si", 0.1667, 0.3333, 0.3867], ["Si", 0.3333, 0.6667, 0.3867], ["Si", 0.3333, 0.1667, 0.3867], ["Si", 0.5, 0.5, 0.3867], ["Si", 0.6667, 0.8333, 0.3867], ["Si", 0.5, 1.0, 0.3867], ["Si", 0.6667, 0.3333, 0.3867], ["Si", 0.8333, 0.6667, 0.3867], ["Si", 0.8333, 0.1667, 0.3867], ["C", 0.1667, 0.6667, 0.3726], ["C", 0.3333, 0.0, 0.3726], ["C", 0.1667, 0.1667, 0.3726], ["C", 0.3333, 0.5, 0.3726], ["C", 0.5, 0.8333, 0.3726], ["C", 0.5, 0.3333, 0.3726], ["C", 0.6667, 0.6667, 0.3726], ["C", 0.8333, 0.0, 0.3726], ["C", 0.6667, 0.1667, 0.3726], ["C", 0.8333, 0.5, 0.3726], ["C", 0.0, 0.8333, 0.3726], ["C", 0.0, 0.3333, 0.3726], ["H", 0.1667, 0.6667, 0.3487], ["H", 0.3333, 0.0, 0.3487], ["H", 0.1667, 0.1667, 0.3487], ["H", 0.3333, 0.5, 0.3487], ["H", 0.5, 0.8333, 0.3487], ["H", 0.5, 0.3333, 0.3487], ["H", 0.6667, 0.6667, 0.3487], ["H", 0.8333, 0.0, 0.3487], ["H", 0.6667, 0.1667, 0.3487], ["H", 0.8333, 0.5, 0.3487], ["H", 0.0, 0.8333, 0.3487], ["H", 0.0, 0.3333, 0.3487], ["Si", 0.9968, 0.5069, 0.0014], ["Si", 0.1669, 0.8359, 0.9992], ["Si", 0.9951, 0.0012, 0.9993], ["Si", 0.1609, 0.3329, 0.0011], ["Si", 0.3322, 0.67, 0.9984], ["Si", 0.3247, 0.1672, 0.9984], ["Si", 0.4968, 0.4929, 0.9978], ["Si", 0.6637, 0.8327, 0.9989], ["Si", 0.4978, 0.0056, 0.9998], ["Si", 0.6681, 0.3324, 0.0006], ["Si", 0.8277, 0.6659, 0.0006], ["Si", 0.8312, 0.167, 0.0016], ["C", 0.1672, 0.6695, 0.0142], ["C", 0.3302, 0.0033, 0.0138], ["C", 0.1601, 0.166, 0.0144], ["C", 0.3327, 0.5003, 0.0118], ["C", 0.4992, 0.8358, 0.0128], ["C", 0.497, 0.3306, 0.0131], ["C", 0.66, 0.6644, 0.0126], ["C", 0.8285, 0.9976, 0.0139], ["C", 0.6656, 0.1664, 0.015], ["C", 0.8298, 0.5035, 0.0154], ["C", 0.9964, 0.8337, 0.0125], ["C", 0.9973, 0.3369, 0.0148], ["Si", 0.1673, 0.6675, 0.056], ["Si", 0.3329, 0.0009, 0.0558], ["Si", 0.1655, 0.1662, 0.0562], ["Si", 0.3336, 0.5002, 0.0554], ["Si", 0.5, 0.834, 0.0556], ["Si", 0.4992, 0.3327, 0.0556], ["Si", 0.665, 0.6658, 0.0558], ["Si", 0.8322, 0.9993, 0.0562], ["Si", 0.6662, 0.1665, 0.0566], ["Si", 0.8328, 0.5008, 0.0568], ["Si", 0.9996, 0.8334, 0.0556], ["Si", 0.9996, 0.334, 0.0566], ["C", 0.1667, 0.5, 0.0701], ["C", 0.3333, 0.8333, 0.0701], ["C", 0.1667, 1.0, 0.0701], ["C", 0.3333, 0.3333, 0.0701], ["C", 0.5, 0.6667, 0.0701], ["C", 0.5, 0.1667, 0.0701], ["C", 0.6667, 0.5, 0.0701], ["C", 0.8333, 0.8333, 0.0701], ["C", 0.6667, 1.0, 0.0701], ["C", 0.8333, 0.3333, 0.0701], ["C", 0.0, 0.6667, 0.0701], ["C", 0.0, 0.1667, 0.0701], ["Si", 0.1667, 0.5, 0.1123], ["Si", 0.3333, 0.8333, 0.1123], ["Si", 0.1667, 1.0, 0.1123], ["Si", 0.3333, 0.3333, 0.1123], ["Si", 0.5, 0.6667, 0.1123], ["Si", 0.5, 0.1667, 0.1123], ["Si", 0.6667, 0.5, 0.1123], ["Si", 0.8333, 0.8333, 0.1123], ["Si", 0.6667, 1.0, 0.1123], ["Si", 0.8333, 0.3333, 0.1123], ["Si", 0.0, 0.6667, 0.1123], ["Si", 0.0, 0.1667, 0.1123], ["C", 0.1667, 0.6667, 0.1264], ["C", 0.3333, 0.0, 0.1264], ["C", 0.1667, 0.1667, 0.1264], ["C", 0.3333, 0.5, 0.1264], ["C", 0.5, 0.8333, 0.1264], ["C", 0.5, 0.3333, 0.1264], ["C", 0.6667, 0.6667, 0.1264], ["C", 0.8333, 0.0, 0.1264], ["C", 0.6667, 0.1667, 0.1264], ["C", 0.8333, 0.5, 0.1264], ["C", 0.0, 0.8333, 0.1264], ["C", 0.0, 0.3333, 0.1264], ["Si", 0.1667, 0.6667, 0.1685], ["Si", 0.3333, 0.0, 0.1685], ["Si", 0.1667, 0.1667, 0.1685], ["Si", 0.3333, 0.5, 0.1685], ["Si", 0.5, 0.8333, 0.1685], ["Si", 0.5, 0.3333, 0.1685], ["Si", 0.6667, 0.6667, 0.1685], ["Si", 0.8333, 0.0, 0.1685], ["Si", 0.6667, 0.1667, 0.1685], ["Si", 0.8333, 0.5, 0.1685], ["Si", 0.0, 0.8333, 0.1685], ["Si", 0.0, 0.3333, 0.1685], ["C", 1.0, 0.5, 0.1824], ["C", 0.1667, 0.8333, 0.1824], ["C", 0.0, 0.0, 0.1824], ["C", 0.1667, 0.3333, 0.1824], ["C", 0.3333, 0.6667, 0.1824], ["C", 0.3333, 0.1667, 0.1824], ["C", 0.5, 0.5, 0.1824], ["C", 0.6667, 0.8333, 0.1824], ["C", 0.5, 1.0, 0.1824], ["C", 0.6667, 0.3333, 0.1824], ["C", 0.8333, 0.6667, 0.1824], ["C", 0.8333, 0.1667, 0.1824], ["Si", 1.0, 0.5, 0.2247], ["Si", 0.1667, 0.8333, 0.2247], ["Si", 0.0, 0.0, 0.2247], ["Si", 0.1667, 0.3333, 0.2247], ["Si", 0.3333, 0.6667, 0.2247], ["Si", 0.3333, 0.1667, 0.2247], ["Si", 0.5, 0.5, 0.2247], ["Si", 0.6667, 0.8333, 0.2247], ["Si", 0.5, 1.0, 0.2247], ["Si", 0.6667, 0.3333, 0.2247], ["Si", 0.8333, 0.6667, 0.2247], ["Si", 0.8333, 0.1667, 0.2247], ["C", 0.1667, 0.6667, 0.2387], ["C", 0.3333, 0.0, 0.2387], ["C", 0.1667, 0.1667, 0.2387], ["C", 0.3333, 0.5, 0.2387], ["C", 0.5, 0.8333, 0.2387], ["C", 0.5, 0.3333, 0.2387], ["C", 0.6667, 0.6667, 0.2387], ["C", 0.8333, 0.0, 0.2387], ["C", 0.6667, 0.1667, 0.2387], ["C", 0.8333, 0.5, 0.2387], ["C", 0.0, 0.8333, 0.2387], ["C", 0.0, 0.3333, 0.2387], ["H", 0.1667, 0.6667, 0.2626], ["H", 0.3333, 0.0, 0.2626], ["H", 0.1667, 0.1667, 0.2626], ["H", 0.3333, 0.5, 0.2626], ["H", 0.5, 0.8333, 0.2626], ["H", 0.5, 0.3333, 0.2626], ["H", 0.6667, 0.6667, 0.2626], ["H", 0.8333, 0.0, 0.2626], ["H", 0.6667, 0.1667, 0.2626], ["H", 0.8333, 0.5, 0.2626], ["H", 0.0, 0.8333, 0.2626], ["H", 0.0, 0.3333, 0.2626], ["O", 0.2719, 0.6358, 0.7529], ["Al", 0.131, 0.1719, 0.942], ["Al", 0.7337, 0.9131, 0.7764], ["N", 0.1392, 0.9653, 0.7964], ["O", 0.5076, 0.4851, 0.9594], ["O", 0.367, 0.2197, 0.7587], ["O", 0.7794, 0.7639, 0.7785], ["Si", 0.4196, 0.3139, 0.9378], ["O", 0.2863, 0.3166, 0.9164], ["O", 0.8105, 0.5198, 0.9144], ["O", 0.0837, 0.4555, 0.8116], ["N", 0.5564, 0.5583, 0.9015], ["N", 0.9475, 0.6478, 0.8126], ["O", 0.4921, 0.4993, 0.6472], ["N", 0.6227, 0.5116, 0.8104], ["O", 0.8746, 0.0171, 0.7506], ["N", 0.9805, 0.5043, 0.9633], ["O", 0.3992, 0.3739, 0.853], ["Al", 0.8777, 0.2006, 0.8964], ["O", 0.6847, 0.2065, 0.7575], ["Al", 0.3655, 0.4454, 0.8871], ["O", 0.364, 0.1969, 0.65], ["O", 0.1252, 0.4684, 0.6981], ["Si", 0.468, 0.4862, 0.8251], ["Al", 0.1371, 0.0574, 0.8302], ["O", 0.9773, 0.1318, 0.9172], ["Al", 0.5233, 0.192, 0.6672], ["Al", 0.687, 0.0246, 0.6627], ["Al", 0.9254, 0.3676, 0.8355], ["N", 0.466, 0.1041, 0.7052], ["O", 0.0329, 0.0011, 0.647], ["N", 0.976, 0.1525, 0.6999], ["Al", 0.7236, 0.7452, 0.6709], ["Al", 0.989, 0.7906, 0.7849], ["Al", 0.1051, 0.5311, 0.8908], ["O", 0.8547, 0.8734, 0.6956], ["Al", 0.5658, 0.5217, 0.7124], ["Al", 0.1311, 0.4779, 0.7383], ["O", 0.0115, 0.498, 0.6476], ["N", 0.6967, 0.0895, 0.9152], ["N", 0.1546, 0.3247, 0.7555], ["Al", 0.1773, 0.8739, 0.7267], ["O", 0.1787, 0.8387, 0.9635], ["N", 0.5693, 0.9273, 0.7669], ["N", 0.8856, 0.215, 0.8576], ["Al", 0.9901, 0.3474, 0.9506], ["O", 0.3033, 0.6895, 0.6502], ["O", 0.7905, 0.7083, 0.8613], ["Al", 0.7821, 0.568, 0.8358], ["O", 0.2952, 0.0906, 0.8489], ["O", 0.6821, 0.8627, 0.647], ["O", 0.272, 0.5434, 0.8754], ["N", 0.3012, 0.1847, 0.9612], ["Al", 0.8964, 0.5798, 0.7285], ["O", 0.7266, 0.5129, 0.7066], ["Al", 0.3842, 0.7038, 0.8492], ["O", 0.6672, 0.3932, 0.8579], ["O", 0.6809, 0.8274, 0.961], ["Al", 0.8088, 0.9956, 0.9362], ["O", 0.37, 0.9239, 0.912], ["Al", 0.1534, 0.3512, 0.7971], ["Al", 0.8116, 0.5217, 0.6706], ["Al", 0.6431, 0.106, 0.7944], ["O", 0.5398, 0.5371, 0.753], ["N", 0.684, 0.346, 0.6518], ["O", 0.849, 0.1759, 0.6482], ["Al", 0.3456, 0.3618, 0.6672], ["Si", 0.9077, 0.8561, 0.882], ["O", 0.584, 0.6718, 0.6959], ["Al", 0.0289, 0.0174, 0.685], ["O", 0.5229, 0.8183, 0.8757], ["O", 0.7685, 0.5169, 0.762], ["N", 0.1538, 0.0368, 0.7166], ["N", 0.3878, 0.3573, 0.7072], ["Al", 0.3532, 0.9507, 0.8347], ["O", 0.9941, 0.3765, 0.912], ["Al", 0.3509, 0.1764, 0.7189], ["Al", 0.4296, 0.9247, 0.6864], ["Al", 0.5989, 0.1711, 0.9386], ["O", 0.9882, 0.0133, 0.9627], ["O", 0.5002, 0.0201, 0.9637], ["O", 0.7885, 0.3014, 0.8071], ["Al", 0.8024, 0.9889, 0.7136], ["O", 0.3385, 0.6855, 0.9622], ["Si", 0.6748, 0.584, 0.7767], ["Al", 0.6278, 0.7224, 0.8777], ["O", 0.1367, 0.3255, 0.9638], ["Al", 0.1935, 0.8434, 0.894], ["O", 0.9655, 0.9791, 0.8535], ["O", 0.3477, 0.4332, 0.7981], ["Al", 0.3544, 0.3813, 0.7553], ["N", 0.1769, 0.3301, 0.65], ["O", 0.3184, 0.9272, 0.7553], ["O", 0.1574, 0.6821, 0.9132], ["Al", 0.058, 0.1453, 0.7365], ["O", 0.0079, 0.5274, 0.8586], ["N", 0.8165, 0.6702, 0.6493], ["Al", 0.3708, 0.7934, 0.7734], ["O", 0.7652, 0.0211, 0.8087], ["O", 0.0148, 0.7519, 0.7463], ["Al", 0.2868, 0.7929, 0.9424], ["Al", 0.1131, 0.6547, 0.8274], ["O", 0.9558, 0.4587, 0.7459], ["O", 0.8061, 0.6409, 0.9623], ["Al", 0.0319, 0.306, 0.6745], ["Al", 0.3246, 0.0642, 0.7809], ["O", 0.8474, 0.1707, 0.9647], ["Al", 0.5785, 0.058, 0.7342], ["O", 0.0845, 0.1873, 0.8176], ["N", 0.6345, 0.9829, 0.7017], ["N", 0.6889, 0.3366, 0.9631], ["Al", 0.1437, 0.6217, 0.6769], ["O", 0.9788, 0.6085, 0.6927], ["O", 0.5093, 0.6435, 0.8402], ["N", 0.7772, 0.8424, 0.9068], ["O", 0.0533, 0.8784, 0.8965], ["N", 0.323, 0.7651, 0.8151], ["Al", 0.907, 0.0944, 0.8351], ["Al", 0.5377, 0.9788, 0.8917], ["Al", 0.4965, 0.2139, 0.8465], ["Si", 0.8264, 0.4969, 0.9495], ["N", 0.4747, 0.1075, 0.8077], ["O", 0.5082, 0.0596, 0.8609], ["O", 0.248, 0.8029, 0.6972], ["N", 0.5185, 0.2687, 0.9154], ["Al", 0.6701, 0.6758, 0.9363], ["Al", 0.8116, 0.3792, 0.7716], ["O", 0.2139, 0.8043, 0.8575], ["Al", 0.6428, 0.4346, 0.8957], ["N", 0.5154, 0.0191, 0.6502]]}, "structure_after_r2scan": {"lattice_angstrom": [[9.228, 5.328, 0.0], [-9.228, 5.328, 0.0], [0.0, 0.0, 44.828]], "sites_fractional": [["Si", 0.9999, 0.5018, 0.6108], ["Si", 0.166, 0.8337, 0.6035], ["Si", 0.0098, 0.0027, 0.6119], ["Si", 0.1715, 0.3344, 0.6128], ["Si", 0.3299, 0.6678, 0.6141], ["Si", 0.3401, 0.1743, 0.6121], ["Si", 0.5005, 0.5015, 0.6112], ["Si", 0.6705, 0.836, 0.6099], ["Si", 0.5045, 0.0008, 0.6117], ["Si", 0.6738, 0.3378, 0.6137], ["Si", 0.8296, 0.6646, 0.6125], ["Si", 0.8413, 0.1725, 0.6109], ["C", 0.1675, 0.6676, 0.5968], ["C", 0.3361, 0.0028, 0.5987], ["C", 0.1725, 0.1688, 0.5973], ["C", 0.3338, 0.504, 0.598], ["C", 0.4996, 0.8326, 0.5983], ["C", 0.5053, 0.3359, 0.5973], ["C", 0.6668, 0.6689, 0.597], ["C", 0.8402, 0.0036, 0.5977], ["C", 0.6705, 0.1682, 0.5978], ["C", 0.8354, 0.5019, 0.5971], ["C", 0.9991, 0.8327, 0.5969], ["C", 0.005, 0.337, 0.5977], ["Si", 0.1665, 0.6658, 0.5543], ["Si", 0.3343, 0.0014, 0.5547], ["Si", 0.1682, 0.1677, 0.5555], ["Si", 0.3334, 0.5011, 0.5559], ["Si", 0.4997, 0.8323, 0.5557], ["Si", 0.501, 0.334, 0.5556], ["Si", 0.666, 0.6664, 0.5552], ["Si", 0.835, 0.0011, 0.5554], ["Si", 0.6678, 0.1672, 0.5557], ["Si", 0.8326, 0.4995, 0.5555], ["Si", 0.9989, 0.8326, 0.5545], ["Si", 0.0006, 0.3335, 0.5555], ["C", 0.1667, 0.5, 0.5412], ["C", 0.3333, 0.8333, 0.5412], ["C", 0.1667, 1.0, 0.5412], ["C", 0.3333, 0.3333, 0.5412], ["C", 0.5, 0.6667, 0.5412], ["C", 0.5, 0.1667, 0.5412], ["C", 0.6667, 0.5, 0.5412], ["C", 0.8333, 0.8333, 0.5412], ["C", 0.6667, 1.0, 0.5412], ["C", 0.8333, 0.3333, 0.5412], ["C", 0.0, 0.6667, 0.5412], ["C", 0.0, 0.1667, 0.5412], ["Si", 0.1667, 0.5, 0.499], ["Si", 0.3333, 0.8333, 0.499], ["Si", 0.1667, 1.0, 0.499], ["Si", 0.3333, 0.3333, 0.499], ["Si", 0.5, 0.6667, 0.499], ["Si", 0.5, 0.1667, 0.499], ["Si", 0.6667, 0.5, 0.499], ["Si", 0.8333, 0.8333, 0.499], ["Si", 0.6667, 1.0, 0.499], ["Si", 0.8333, 0.3333, 0.499], ["Si", 0.0, 0.6667, 0.499], ["Si", 0.0, 0.1667, 0.499], ["C", 0.1667, 0.6667, 0.4849], ["C", 0.3333, 0.0, 0.4849], ["C", 0.1667, 0.1667, 0.4849], ["C", 0.3333, 0.5, 0.4849], ["C", 0.5, 0.8333, 0.4849], ["C", 0.5, 0.3333, 0.4849], ["C", 0.6667, 0.6667, 0.4849], ["C", 0.8333, 0.0, 0.4849], ["C", 0.6667, 0.1667, 0.4849], ["C", 0.8333, 0.5, 0.4849], ["C", 0.0, 0.8333, 0.4849], ["C", 0.0, 0.3333, 0.4849], ["Si", 0.1667, 0.6667, 0.4428], ["Si", 0.3333, 0.0, 0.4428], ["Si", 0.1667, 0.1667, 0.4428], ["Si", 0.3333, 0.5, 0.4428], ["Si", 0.5, 0.8333, 0.4428], ["Si", 0.5, 0.3333, 0.4428], ["Si", 0.6667, 0.6667, 0.4428], ["Si", 0.8333, 0.0, 0.4428], ["Si", 0.6667, 0.1667, 0.4428], ["Si", 0.8333, 0.5, 0.4428], ["Si", 0.0, 0.8333, 0.4428], ["Si", 0.0, 0.3333, 0.4428], ["C", 1.0, 0.5, 0.4289], ["C", 0.1667, 0.8333, 0.4289], ["C", 0.0, 0.0, 0.4289], ["C", 0.1667, 0.3333, 0.4289], ["C", 0.3333, 0.6667, 0.4289], ["C", 0.3333, 0.1667, 0.4289], ["C", 0.5, 0.5, 0.4289], ["C", 0.6667, 0.8333, 0.4289], ["C", 0.5, 1.0, 0.4289], ["C", 0.6667, 0.3333, 0.4289], ["C", 0.8333, 0.6667, 0.4289], ["C", 0.8333, 0.1667, 0.4289], ["Si", 1.0, 0.5, 0.3867], ["Si", 0.1667, 0.8333, 0.3867], ["Si", 0.0, 0.0, 0.3867], ["Si", 0.1667, 0.3333, 0.3867], ["Si", 0.3333, 0.6667, 0.3867], ["Si", 0.3333, 0.1667, 0.3867], ["Si", 0.5, 0.5, 0.3867], ["Si", 0.6667, 0.8333, 0.3867], ["Si", 0.5, 1.0, 0.3867], ["Si", 0.6667, 0.3333, 0.3867], ["Si", 0.8333, 0.6667, 0.3867], ["Si", 0.8333, 0.1667, 0.3867], ["C", 0.1667, 0.6667, 0.3726], ["C", 0.3333, 0.0, 0.3726], ["C", 0.1667, 0.1667, 0.3726], ["C", 0.3333, 0.5, 0.3726], ["C", 0.5, 0.8333, 0.3726], ["C", 0.5, 0.3333, 0.3726], ["C", 0.6667, 0.6667, 0.3726], ["C", 0.8333, 0.0, 0.3726], ["C", 0.6667, 0.1667, 0.3726], ["C", 0.8333, 0.5, 0.3726], ["C", 0.0, 0.8333, 0.3726], ["C", 0.0, 0.3333, 0.3726], ["H", 0.1667, 0.6667, 0.3487], ["H", 0.3333, 0.0, 0.3487], ["H", 0.1667, 0.1667, 0.3487], ["H", 0.3333, 0.5, 0.3487], ["H", 0.5, 0.8333, 0.3487], ["H", 0.5, 0.3333, 0.3487], ["H", 0.6667, 0.6667, 0.3487], ["H", 0.8333, 0.0, 0.3487], ["H", 0.6667, 0.1667, 0.3487], ["H", 0.8333, 0.5, 0.3487], ["H", 0.0, 0.8333, 0.3487], ["H", 0.0, 0.3333, 0.3487], ["Si", 0.997, 0.5034, 0.0014], ["Si", 0.1675, 0.8323, 0.9994], ["Si", 0.995, 0.9974, 0.9998], ["Si", 0.1611, 0.3297, 0.0011], ["Si", 0.3325, 0.6661, 0.999], ["Si", 0.3251, 0.1639, 0.9991], ["Si", 0.4972, 0.4903, 0.9981], ["Si", 0.664, 0.8287, 0.999], ["Si", 0.4984, 0.0023, 0.0001], ["Si", 0.6679, 0.3282, 0.0007], ["Si", 0.828, 0.662, 0.0006], ["Si", 0.8307, 0.163, 0.0017], ["C", 0.1671, 0.6661, 0.0144], ["C", 0.3303, 0.0, 0.0139], ["C", 0.1603, 0.1633, 0.0146], ["C", 0.3328, 0.497, 0.012], ["C", 0.4996, 0.8326, 0.0128], ["C", 0.4977, 0.3283, 0.0133], ["C", 0.6609, 0.6614, 0.0128], ["C", 0.8284, 0.9944, 0.0141], ["C", 0.6657, 0.1633, 0.0153], ["C", 0.8299, 0.5001, 0.0154], ["C", 0.9968, 0.8303, 0.0125], ["C", 0.9975, 0.3338, 0.0148], ["Si", 0.1671, 0.6668, 0.0561], ["Si", 0.3329, 0.0003, 0.0558], ["Si", 0.1654, 0.1657, 0.0563], ["Si", 0.3335, 0.4995, 0.0554], ["Si", 0.5002, 0.8335, 0.0555], ["Si", 0.4994, 0.3323, 0.0557], ["Si", 0.6651, 0.6653, 0.0557], ["Si", 0.832, 0.9987, 0.0562], ["Si", 0.6662, 0.166, 0.0566], ["Si", 0.8327, 0.5002, 0.0567], ["Si", 0.9996, 0.8327, 0.0556], ["Si", 0.9996, 0.3336, 0.0565], ["C", 0.1667, 0.5, 0.0701], ["C", 0.3333, 0.8333, 0.0701], ["C", 0.1667, 1.0, 0.0701], ["C", 0.3333, 0.3333, 0.0701], ["C", 0.5, 0.6667, 0.0701], ["C", 0.5, 0.1667, 0.0701], ["C", 0.6667, 0.5, 0.0701], ["C", 0.8333, 0.8333, 0.0701], ["C", 0.6667, 1.0, 0.0701], ["C", 0.8333, 0.3333, 0.0701], ["C", 0.0, 0.6667, 0.0701], ["C", 0.0, 0.1667, 0.0701], ["Si", 0.1667, 0.5, 0.1123], ["Si", 0.3333, 0.8333, 0.1123], ["Si", 0.1667, 1.0, 0.1123], ["Si", 0.3333, 0.3333, 0.1123], ["Si", 0.5, 0.6667, 0.1123], ["Si", 0.5, 0.1667, 0.1123], ["Si", 0.6667, 0.5, 0.1123], ["Si", 0.8333, 0.8333, 0.1123], ["Si", 0.6667, 1.0, 0.1123], ["Si", 0.8333, 0.3333, 0.1123], ["Si", 0.0, 0.6667, 0.1123], ["Si", 0.0, 0.1667, 0.1123], ["C", 0.1667, 0.6667, 0.1264], ["C", 0.3333, 0.0, 0.1264], ["C", 0.1667, 0.1667, 0.1264], ["C", 0.3333, 0.5, 0.1264], ["C", 0.5, 0.8333, 0.1264], ["C", 0.5, 0.3333, 0.1264], ["C", 0.6667, 0.6667, 0.1264], ["C", 0.8333, 0.0, 0.1264], ["C", 0.6667, 0.1667, 0.1264], ["C", 0.8333, 0.5, 0.1264], ["C", 0.0, 0.8333, 0.1264], ["C", 0.0, 0.3333, 0.1264], ["Si", 0.1667, 0.6667, 0.1685], ["Si", 0.3333, 0.0, 0.1685], ["Si", 0.1667, 0.1667, 0.1685], ["Si", 0.3333, 0.5, 0.1685], ["Si", 0.5, 0.8333, 0.1685], ["Si", 0.5, 0.3333, 0.1685], ["Si", 0.6667, 0.6667, 0.1685], ["Si", 0.8333, 0.0, 0.1685], ["Si", 0.6667, 0.1667, 0.1685], ["Si", 0.8333, 0.5, 0.1685], ["Si", 0.0, 0.8333, 0.1685], ["Si", 0.0, 0.3333, 0.1685], ["C", 1.0, 0.5, 0.1824], ["C", 0.1667, 0.8333, 0.1824], ["C", 0.0, 0.0, 0.1824], ["C", 0.1667, 0.3333, 0.1824], ["C", 0.3333, 0.6667, 0.1824], ["C", 0.3333, 0.1667, 0.1824], ["C", 0.5, 0.5, 0.1824], ["C", 0.6667, 0.8333, 0.1824], ["C", 0.5, 1.0, 0.1824], ["C", 0.6667, 0.3333, 0.1824], ["C", 0.8333, 0.6667, 0.1824], ["C", 0.8333, 0.1667, 0.1824], ["Si", 1.0, 0.5, 0.2247], ["Si", 0.1667, 0.8333, 0.2247], ["Si", 0.0, 0.0, 0.2247], ["Si", 0.1667, 0.3333, 0.2247], ["Si", 0.3333, 0.6667, 0.2247], ["Si", 0.3333, 0.1667, 0.2247], ["Si", 0.5, 0.5, 0.2247], ["Si", 0.6667, 0.8333, 0.2247], ["Si", 0.5, 1.0, 0.2247], ["Si", 0.6667, 0.3333, 0.2247], ["Si", 0.8333, 0.6667, 0.2247], ["Si", 0.8333, 0.1667, 0.2247], ["C", 0.1667, 0.6667, 0.2387], ["C", 0.3333, 0.0, 0.2387], ["C", 0.1667, 0.1667, 0.2387], ["C", 0.3333, 0.5, 0.2387], ["C", 0.5, 0.8333, 0.2387], ["C", 0.5, 0.3333, 0.2387], ["C", 0.6667, 0.6667, 0.2387], ["C", 0.8333, 0.0, 0.2387], ["C", 0.6667, 0.1667, 0.2387], ["C", 0.8333, 0.5, 0.2387], ["C", 0.0, 0.8333, 0.2387], ["C", 0.0, 0.3333, 0.2387], ["H", 0.1667, 0.6667, 0.2626], ["H", 0.3333, 0.0, 0.2626], ["H", 0.1667, 0.1667, 0.2626], ["H", 0.3333, 0.5, 0.2626], ["H", 0.5, 0.8333, 0.2626], ["H", 0.5, 0.3333, 0.2626], ["H", 0.6667, 0.6667, 0.2626], ["H", 0.8333, 0.0, 0.2626], ["H", 0.6667, 0.1667, 0.2626], ["H", 0.8333, 0.5, 0.2626], ["H", 0.0, 0.8333, 0.2626], ["H", 0.0, 0.3333, 0.2626], ["O", 0.2671, 0.6166, 0.7515], ["Al", 0.1313, 0.1662, 0.9424], ["Al", 0.7306, 0.8916, 0.7764], ["N", 0.1417, 0.9448, 0.7971], ["O", 0.5099, 0.483, 0.9596], ["O", 0.3631, 0.2001, 0.7585], ["O", 0.7755, 0.7432, 0.7786], ["Si", 0.4184, 0.302, 0.9375], ["O", 0.2849, 0.3043, 0.9164], ["O", 0.8076, 0.5076, 0.9143], ["O", 0.0818, 0.4352, 0.8115], ["N", 0.5529, 0.5416, 0.9015], ["N", 0.9466, 0.6285, 0.813], ["O", 0.4898, 0.4932, 0.6471], ["N", 0.6186, 0.4934, 0.8108], ["O", 0.8713, 0.9973, 0.7507], ["N", 0.9812, 0.4992, 0.9634], ["O", 0.3907, 0.3561, 0.8528], ["Al", 0.8765, 0.184, 0.8965], ["O", 0.6806, 0.1844, 0.7573], ["Al", 0.3625, 0.4306, 0.8867], ["O", 0.3653, 0.1907, 0.6497], ["O", 0.1164, 0.4497, 0.6973], ["Si", 0.4631, 0.4693, 0.8252], ["Al", 0.137, 0.0375, 0.8306], ["O", 0.9781, 0.1174, 0.9171], ["Al", 0.5251, 0.1845, 0.6673], ["Al", 0.6874, 0.0155, 0.6629], ["Al", 0.9225, 0.3461, 0.8354], ["N", 0.4663, 0.092, 0.7048], ["O", 0.0331, 0.9935, 0.6471], ["N", 0.9732, 0.1313, 0.7004], ["Al", 0.7154, 0.7278, 0.6708], ["Al", 0.9905, 0.7712, 0.7856], ["Al", 0.1008, 0.5137, 0.8907], ["O", 0.8483, 0.854, 0.6956], ["Al", 0.5665, 0.5036, 0.7125], ["Al", 0.1266, 0.4571, 0.7377], ["O", 0.0023, 0.5102, 0.6471], ["N", 0.6967, 0.0748, 0.9157], ["N", 0.1517, 0.3051, 0.7552], ["Al", 0.174, 0.8537, 0.7266], ["O", 0.1785, 0.8309, 0.9637], ["N", 0.5676, 0.906, 0.7663], ["N", 0.8875, 0.1962, 0.8578], ["Al", 0.9874, 0.34, 0.951], ["O", 0.3001, 0.6775, 0.6498], ["O", 0.7851, 0.6867, 0.8612], ["Al", 0.7795, 0.548, 0.8358], ["O", 0.2937, 0.0652, 0.8495], ["O", 0.6809, 0.8529, 0.6472], ["O", 0.2669, 0.5262, 0.876], ["N", 0.3012, 0.1812, 0.9619], ["Al", 0.8942, 0.5619, 0.7292], ["O", 0.7288, 0.4988, 0.7064], ["Al", 0.3763, 0.6902, 0.8504], ["O", 0.6616, 0.3712, 0.8578], ["O", 0.6819, 0.8191, 0.9611], ["Al", 0.8122, 0.9802, 0.9364], ["O", 0.3679, 0.9046, 0.9127], ["Al", 0.1515, 0.3304, 0.7969], ["Al", 0.8227, 0.5149, 0.6697], ["Al", 0.6415, 0.0833, 0.7941], ["O", 0.5384, 0.516, 0.7529], ["N", 0.6842, 0.3388, 0.6517], ["O", 0.8498, 0.1698, 0.6488], ["Al", 0.3463, 0.3524, 0.6671], ["Si", 0.9041, 0.8338, 0.8815], ["O", 0.5789, 0.6526, 0.6965], ["Al", 0.0233, 0.995, 0.6852], ["O", 0.5211, 0.7997, 0.8768], ["O", 0.7656, 0.4955, 0.7625], ["N", 0.15, 0.0166, 0.7167], ["N", 0.3862, 0.3405, 0.707], ["Al", 0.3523, 0.9273, 0.8337], ["O", 0.9887, 0.3608, 0.9122], ["Al", 0.347, 0.1581, 0.7186], ["Al", 0.4299, 0.9144, 0.6856], ["Al", 0.6041, 0.1635, 0.939], ["O", 0.9876, 0.0074, 0.9632], ["O", 0.5037, 0.0182, 0.9642], ["O", 0.7874, 0.2798, 0.8068], ["Al", 0.797, 0.9696, 0.7138], ["O", 0.3374, 0.6758, 0.9627], ["Si", 0.672, 0.5635, 0.777], ["Al", 0.6248, 0.7052, 0.8776], ["O", 0.1353, 0.3195, 0.9638], ["Al", 0.1966, 0.8242, 0.8934], ["O", 0.9627, 0.9577, 0.8532], ["O", 0.3453, 0.4153, 0.7976], ["Al", 0.3523, 0.3631, 0.755], ["N", 0.1775, 0.3237, 0.6501], ["O", 0.3202, 0.9108, 0.7543], ["O", 0.1509, 0.6628, 0.9136], ["Al", 0.0549, 0.1236, 0.7368], ["O", 0.0051, 0.5071, 0.8581], ["N", 0.8147, 0.6602, 0.6494], ["Al", 0.3693, 0.7728, 0.7724], ["O", 0.7635, 0.0013, 0.8085], ["O", 0.0146, 0.7332, 0.7472], ["Al", 0.2767, 0.7733, 0.9427], ["Al", 0.112, 0.6272, 0.8256], ["O", 0.9517, 0.4374, 0.7457], ["O", 0.806, 0.6333, 0.9624], ["Al", 0.0313, 0.2833, 0.6754], ["Al", 0.3252, 0.0451, 0.7807], ["O", 0.8472, 0.166, 0.965], ["Al", 0.5711, 0.0363, 0.7343], ["O", 0.083, 0.166, 0.8173], ["N", 0.6314, 0.9673, 0.7016], ["N", 0.6912, 0.3311, 0.9632], ["Al", 0.1424, 0.6098, 0.6767], ["O", 0.9833, 0.6024, 0.6943], ["O", 0.501, 0.6254, 0.8405], ["N", 0.778, 0.8244, 0.907], ["O", 0.0513, 0.8504, 0.8936], ["N", 0.3192, 0.7444, 0.8134], ["Al", 0.9055, 0.0739, 0.835], ["Al", 0.5365, 0.9606, 0.8926], ["Al", 0.4978, 0.1886, 0.846], ["Si", 0.8274, 0.4908, 0.9495], ["N", 0.4744, 0.0868, 0.8075], ["O", 0.5081, 0.0367, 0.8608], ["O", 0.2497, 0.7912, 0.6966], ["N", 0.5176, 0.2548, 0.9158], ["Al", 0.663, 0.6586, 0.9368], ["Al", 0.8068, 0.3557, 0.7711], ["O", 0.2333, 0.775, 0.8589], ["Al", 0.6399, 0.4196, 0.8955], ["N", 0.5171, 0.0124, 0.65]]}, "definitions": "The barrier for holes is the channel's valence edge less the insulator's, and that for electrons is the insulator's conduction edge less the channel's. By our own rule, the glass's valence edge passes over one filled level for every 20 anions, which in oxides usually puts it 0.2 to 0.7 eV under the highest, and with nitrogen can put it further. Its conduction edge passes over up to as many empty levels that are spread over fewer than ten atoms.", "run_times": ["r²SCAN and HSE06 on the channel's crystal (8 atoms): 8 s on 16 vCPUs (Intel Xeon).", "melt, quench and vibrations of the glass with PET-MAD, 6 runs (129 atoms): 1,399 to 3,285 s each on 4 vCPUs (AMD EPYC, Intel Xeon).", "r²SCAN relaxation of the glass in the DFT code, 6 runs (129 atoms): 130 to 382 s each on 16 vCPUs (Intel Xeon).", "levels of the glass in the DFT code, once with HSE06 and twice with dielectric-dependent PBE0, 6 runs (129 atoms): 133 to 316 s each on 16 vCPUs (AMD EPYC, Intel Xeon).", "melt and quench of the insulator on the channel with PET-MAD, 10 runs (298 atoms): 818 to 1,655 s each on 16 vCPUs (AMD EPYC, Intel Xeon).", "r²SCAN relaxation of the stack in the DFT code, 10 runs (394 atoms): 141 to 521 s each on 16 vCPUs (AMD EPYC, Intel Xeon)."]}